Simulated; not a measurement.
{"formula": "V2S3", "space_group": "P2_1/m", "property": "surface energy and band edges", "of": {"face": "(1 0 -1)", "termination": "S, with S at 0.30 Å and V at 0.47 Å beneath it as cut"}, "method": {"name": "r²SCAN on a slab, with HSE06 for the band edges that are marked so", "program": "dft", "known_error": "Magnets with a gap are untested, and on ten faces of other crystals ionisation energies were on average 0.8 eV too low in r²SCAN and 0.4 eV off in HSE06, and up to 1.7 and 1.1 too low."}, "notes": ["The slab was started in the crystal's magnetic order, and no other was tried at the face.", "The moments are sizes, for each element's outermost atoms, however deep those lie. Each is within a sphere whose radius is about 0.4 of its atom's shortest bond, so a change in that bond at the face changes the value by that alone.", "The cut breaks 6.2 V–S (2.55 Å) bonds per nm², for the two new faces together.", "The slab's atoms weren't shaken in DFT, so any distortion that orders the orbitals at the face may have been missed. In our tests with a U on six faces whose ions have a choice of orbitals, shaking lowered two surface energies, by 12 and 23%.", "The slab is bare and stoichiometric. A learned potential (PET-OMat) chose its cut and starting positions, from which r²SCAN relaxed it, with its middle held. A reconstruction may have been missed.", "The remaining notes are on the crystal's structure and ground state.", "r²SCAN can choose the wrong magnetic order, or give one to a crystal that really has none."], "caution": "Some of these results are doubtful; see the notes after them.", "structure": {"cell": {"a": 5.979, "b": 3.475, "c": 8.516, "beta": 102.98}, "sites": [["V", "2e", 0.115, 0.25, 0.1429], ["V", "2e", 0.2905, 0.25, 0.5097], ["S", "2e", 0.5176, 0.25, 0.3217], ["S", "2e", 0.7473, 0.25, -0.0015], ["S", "2e", 0.961, 0.25, 0.6541]], "relaxed_in": "r²SCAN", "starting_structure": "a calculated one, made by putting other elements into a structure from the Materials Project or the Crystallography Open Database and relaxing it with the learned potential PET-OMat", "slab": {"atoms": 40, "thickness_A": 21.5, "surface_cell": {"a": 3.48, "b": 9.24, "gamma": 90.0}}}, "values": {"surface_energy_J_per_m2": 0.28, "ionisation_energy_eV": 5.3, "electron_affinity_eV": 5.08, "ionisation_energy_hse06_eV": 5.94, "electron_affinity_hse06_eV": 4.84, "gap_at_face_eV": 0.22, "tensile_surface_stress_averaged_over_directions_N_per_m": 0.8, "outer_atoms_move_out_from_slab_middle_A": {"S": -0.01}, "moment_within_spheres_of_topmost_atoms_μB": {"V": 1.42}, "their_moment_within_spheres_in_the_crystal_μB": {"V": 1.62}}, "ground_state": {"method": "r²SCAN", "program": "dft", "energy_above_hull_meV_per_atom": 18, "magnetic_order": "antiferromagnetic"}, "notes_on_the_results": {"notes": ["In HSE06 the crystal and the slab may have their open shells in different states, so its band edges are less sure.", "The remaining notes are on the crystal's structure and ground state.", "Calculated moments can open a gap as narrow as this crystal's in one that is really a metal, as r²SCAN's do in TaSe₂, though a real gap may also be wider."]}, "run_times": {"this_property": ["The learned potential PET-OMat, first guess at the structure, which DFT may not use (20 atoms): 12 s on 4 vCPUs (AMD EPYC).", "The learned potential PET-OMat, screening and relaxations of candidate slabs, 2 runs: 2.7 min (at most 200 atoms, 1 face) and 4.7 min (at most 96 atoms, 12 faces) on 16 vCPUs (AMD EPYC).", "r²SCAN relaxation in a fixed cell, 2 runs (21 k-points, spin-polarised, cell with vacuum): 22 s (20 atoms, 5 steps) and 49 s (40 atoms, 4 steps) on 16 vCPUs (AMD EPYC).", "r²SCAN single point, 3 runs (spin-polarised): from 13 s (20 atoms, 144 k-points) to 52 s (40 atoms, 36 k-points, cell with vacuum) on 16 vCPUs (AMD EPYC), summing to 84 s.", "r²SCAN single point (20 atoms, 10 k-points, spin-polarised, cell with vacuum): 32 s on 4 vCPUs (AMD EPYC).", "r²SCAN single point with band energies, 2 runs (spin-polarised): 10 s (20 atoms, 70 k-points, bands at 1 k-point) and 1.8 min (40 atoms, 36 k-points, bands at 23 k-points, cell with vacuum) on 16 vCPUs (AMD EPYC).", "r²SCAN single point with band energies (20 atoms, 30 k-points, bands at 1 k-point, spin-polarised): 13 s on 4 vCPUs (AMD EPYC).", "HSE06 single point with band energies, 2 runs (20 atoms, 30 k-points, bands at 2 k-points, spin-polarised): 53 to 56 s each on 16 vCPUs (AMD EPYC).", "PBEsol+U single point, 6 runs (20 atoms, 15 k-points, spin-polarised): 11 to 30 s each on 4 vCPUs (AMD EPYC), summing to 1.9 min.", "PBEsol+U search for the lowest filling of the orbitals (20 atoms, 15 k-points, spin-polarised, light settings): 4.0 min on 4 vCPUs (AMD EPYC).", "HSE06 single point (20 atoms, 10 k-points, spin-polarised, cell with vacuum): 67 s on 16 vCPUs (AMD EPYC).", "Together these used 4.4 vCPU-hours."]}}